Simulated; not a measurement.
{"material": "amorphous AlNbO₄ on monolayer WS₂", "family": "amorphous insulators on monolayer channels", "design": {"channel": "WS2", "host": "Al", "guest": "Nb", "share": 0.5, "nitrogen": 0}, "what": "one periodic stack of amorphous AlNbO₄ and monolayer WS₂, with two interfaces", "formula": "Al20Nb20W12H8O84S24", "method": "A stack is periodic, with one perfect trigonal prismatic sheet of 12 formula units between the two faces of a film of the insulator. The film was melted and quenched alone by the learned potential PET-MAD, with every mass set to 25 u, and four hydrogens on each face, which extra anions balance (two H₂O in an oxide). Restraints kept it within 21 Å, the anions apart, and each hydrogen on an anion near its face. That potential, with D3's dispersion, laid the sheet on the film and set the stack's height. Then r²SCAN+rVV10 relaxed its atoms for up to about eight steps at Γ, and r²SCAN at one other k-point lined up the sheet and the film's middle by the potentials at their atoms. The insulator's edges are medians over 6 cells of the glass alone, which PET-MAD quenched and r²SCAN relaxed. They are from PBE0 with 1/ε∞ of exact exchange, in one snapshot of PET-MAD's zero-point and 300 K vibrations. The sheet is cut from the 2H crystal, as r²SCAN+rVV10 relaxes that. Its edges are the free sheet's in HSE06, each moved as spin–orbit coupling moves r²SCAN's. The code is our DFT code, but for the crystal, the spin–orbit shifts and the glass's ε∞, which are VASP's.", "check_against_measurements": {"summary": "This method failed its check, against 20 barriers for holes by photoemission on MoS₂ and WS₂ of one or more layers. A change of insulator was 1.31 eV off (root mean square), where 0.5 was allowed and predicting no change gives 1.28. The values were 1.0 eV off, and the worst, one each of TiO₂ and ZnO, 2.5 eV. Three changes of channel on silica were 0.95 eV off, against 0.57. Six conduction edges by internal photoemission were from 0.4 eV too low to 1.4 eV too high. These figures are from before hydrogen was tethered to the anions in the melt. The channel's gap, which the barrier for electrons subtracts, is unchecked, as are the density, the permittivity and the bonds.", "properties": {}}, "caveats": ["The barriers rest on the dipoles of the film's faces, which the potential and the assumed amount of hydrogen set, and the standard errors leave that out. The potential feels no long-range field, and nothing keeps a film unpolarised. So a stack's barriers are for the film's middle, between faces whose own can differ by 2 eV. An insulator that is grown on a sheet may meet it quite differently, and its screening of the sheet's gap isn't included.", "A stack has a gap if r²SCAN gives it over 0.3 eV at its one k-point. The others are averaged in, and the mean is unsound if they are the majority.", "By our own rule, a cell is partly crystallised if its cations' strongest Bragg peak is over half a perfect crystal's. Glassy ones have 0.15 to 0.4 of it, and some lie between.", "The hybrid's gaps of these glasses can miss those of real films by about 2 eV either way. Silica's is 9.9 eV against a measured 8.9 (Afanas'ev and Stesmans, 2000).", "The quick quench leaves defects in some films, such as molecules of water, or silicon with under four anions."], "against_photoemission": "This very pair wasn't compared. In the check's Al₂O₃ on monolayer WS₂, the barrier for holes is 0.32 eV above one group's measured value. This design may miss by another amount.", "this_stack": {"electron_barrier_ev": 0.19, "hole_barrier_ev": 3.589, "r2scan_gap_at_one_k_point_ev": 1.297}, "mean_of_all_stacks": {"electron_barrier_ev": 0.404, "hole_barrier_ev": 3.374, "percent_with_a_gap": 100.0}, "partly_crystallised": false, "strongest_bragg_peak_of_the_cations": 0.167, "closest_pair_across_without_hydrogen": {"atoms": "S–O", "angstrom": 2.94}, "hydrogens_on_no_anion": 0, "oxygens_with_two_or_more_hydrogens": 0, "quench_ps": 14.1, "structure_from_learned_potential": {"lattice_angstrom": [[10.97, 0.0, 0.0], [-5.485, 9.5, 0.0], [0.0, 0.0, 26.609]], "sites_fractional": [["W", 0.1769, 0.6815, 0.0578], ["S", 0.8431, 0.3483, 0.9984], ["S", 0.8435, 0.3484, 0.1158], ["W", 0.3444, 0.0157, 0.0586], ["S", 0.0102, 0.6814, 0.9988], ["S", 0.0091, 0.6816, 0.1158], ["W", 0.1768, 0.1817, 0.0575], ["S", 0.8429, 0.8472, 0.9984], ["S", 0.8429, 0.8487, 0.1149], ["W", 0.3432, 0.515, 0.0571], ["S", 0.0107, 0.1821, 0.9986], ["S", 0.0096, 0.1818, 0.1159], ["W", 0.5103, 0.8484, 0.0581], ["S", 0.1766, 0.5158, 0.9984], ["S", 0.1772, 0.5146, 0.1156], ["W", 0.5098, 0.3479, 0.0583], ["S", 0.1781, 0.0149, 0.9993], ["S", 0.1759, 0.0149, 0.1164], ["W", 0.6759, 0.6807, 0.0574], ["S", 0.3439, 0.3476, 0.999], ["S", 0.3425, 0.3483, 0.1164], ["W", 0.8432, 0.0149, 0.0569], ["S", 0.5099, 0.6824, 0.9987], ["S", 0.51, 0.681, 0.1162], ["W", 0.6768, 0.1814, 0.0574], ["S", 0.3442, 0.8504, 0.0006], ["S", 0.3431, 0.8476, 0.1171], ["W", 0.8426, 0.5141, 0.0574], ["S", 0.5094, 0.1815, 0.9994], ["S", 0.5114, 0.1825, 0.117], ["W", 0.0097, 0.8482, 0.0573], ["S", 0.6746, 0.5133, 0.9995], ["S", 0.6773, 0.5155, 0.1164], ["W", 0.01, 0.3488, 0.0572], ["S", 0.6756, 0.014, 0.9986], ["S", 0.6781, 0.0153, 0.1162], ["Al", 0.4034, 0.3042, 0.2666], ["O", 0.321, 0.2399, 0.5981], ["O", 0.3732, 0.4605, 0.6653], ["O", 0.3164, 0.3103, 0.802], ["Al", 0.5991, 0.1363, 0.8232], ["O", 0.5005, 0.1773, 0.6994], ["Nb", 0.3831, 0.4991, 0.823], ["O", 0.4742, 0.6351, 0.5377], ["O", 0.2068, 0.4276, 0.5753], ["Al", 0.8214, 0.7197, 0.6531], ["O", 0.8194, 0.5956, 0.3944], ["Nb", 0.3453, 0.1009, 0.5682], ["O", 0.5493, 0.2195, 0.3842], ["O", 0.428, 0.8999, 0.3043], ["O", 0.3085, 0.5093, 0.3813], ["Nb", 0.1518, 0.1385, 0.4771], ["O", 0.8043, 0.5787, 0.7866], ["O", 0.4535, 0.151, 0.8004], ["O", 0.0689, 0.0057, 0.5401], ["O", 0.9718, 0.1126, 0.4794], ["Al", 0.8943, 0.6514, 0.3315], ["Nb", 0.9039, 0.3646, 0.4608], ["O", 0.3227, 0.5473, 0.7507], ["O", 0.532, 0.1405, 0.5689], ["O", 0.9654, 0.8837, 0.6657], ["O", 0.0205, 0.4889, 0.2079], ["O", 0.3594, 0.3818, 0.3162], ["O", 0.9965, 0.3464, 0.2992], ["O", 0.9993, 0.7383, 0.5813], ["Al", 0.209, 0.0467, 0.3786], ["Al", 0.1245, 0.0032, 0.2629], ["Nb", 0.6648, 0.1809, 0.7029], ["O", 0.8431, 0.2933, 0.649], ["O", 0.2979, 0.767, 0.9001], ["O", 0.0403, 0.3622, 0.4096], ["O", 0.2357, 0.1294, 0.7164], ["O", 0.5126, 0.4494, 0.2298], ["O", 0.8244, 0.3709, 0.3811], ["O", 0.2959, 0.5979, 0.4747], ["O", 0.0076, 0.566, 0.8661], ["O", 0.2038, 0.8297, 0.7111], ["O", 0.2285, 0.7136, 0.7977], ["O", 0.3022, 0.0951, 0.4997], ["Al", 0.7295, 0.5206, 0.7267], ["O", 0.0194, 0.8869, 0.7731], ["Nb", 0.9218, 0.823, 0.541], ["O", 0.9817, 0.372, 0.5212], ["O", 0.4733, 0.1963, 0.2825], ["Nb", 0.4915, 0.6141, 0.7054], ["O", 0.1089, 0.0447, 0.3261], ["Nb", 0.8242, 0.5019, 0.8456], ["O", 0.6904, 0.6572, 0.7014], ["O", 0.5376, 0.8759, 0.5728], ["O", 0.4532, 0.7781, 0.7111], ["Al", 0.3612, 0.3818, 0.3848], ["O", 0.7009, 0.1424, 0.3255], ["O", 0.8584, 0.5894, 0.673], ["O", 0.2473, 0.1753, 0.2347], ["O", 0.6619, 0.1051, 0.7639], ["Al", 0.6194, 0.7536, 0.5754], ["Al", 0.0688, 0.5125, 0.2695], ["O", 0.3214, 0.9854, 0.364], ["O", 0.7585, 0.7165, 0.5916], ["O", 0.8092, 0.1468, 0.5668], ["O", 0.9805, 0.9606, 0.2244], ["O", 0.0285, 0.5179, 0.6117], ["Al", 0.3582, 0.5572, 0.3174], ["Al", 0.9832, 0.6898, 0.4278], ["O", 0.6072, 0.0253, 0.6508], ["Nb", 0.1025, 0.9294, 0.716], ["O", 0.1799, 0.8836, 0.2715], ["Nb", 0.9731, 0.3093, 0.5943], ["O", 0.7579, 0.7308, 0.2158], ["Nb", 0.7576, 0.9838, 0.4694], ["O", 0.5024, 0.5225, 0.872], ["O", 0.535, 0.6627, 0.3003], ["O", 0.7627, 0.8719, 0.5274], ["O", 0.9321, 0.748, 0.481], ["O", 0.052, 0.7897, 0.3708], ["O", 0.8466, 0.7896, 0.3184], ["O", 0.7388, 0.5557, 0.8936], ["O", 0.0347, 0.5686, 0.4461], ["O", 0.5584, 0.0203, 0.8709], ["O", 0.2677, 0.2109, 0.4078], ["Al", 0.6325, 0.0626, 0.5846], ["O", 0.0637, 0.9833, 0.4217], ["Al", 0.423, 0.7599, 0.5109], ["O", 0.2408, 0.7054, 0.3825], ["Nb", 0.6464, 0.6078, 0.265], ["Al", 0.2496, 0.3404, 0.6228], ["Nb", 0.6666, 0.4016, 0.4093], ["O", 0.5613, 0.8936, 0.4747], ["O", 0.2423, 0.512, 0.8558], ["O", 0.7321, 0.5256, 0.3013], ["Al", 0.1885, 0.6382, 0.8582], ["O", 0.0626, 0.239, 0.6333], ["Nb", 0.1654, 0.7199, 0.5921], ["O", 0.5395, 0.4199, 0.7362], ["Al", 0.924, 0.472, 0.674], ["Al", 0.3071, 0.4872, 0.5204], ["O", 0.5546, 0.6544, 0.7829], ["Nb", 0.2276, 0.789, 0.3237], ["Nb", 0.89, 0.2549, 0.3531], ["O", 0.2481, 0.6097, 0.2884], ["O", 0.0743, 0.5327, 0.7125], ["O", 0.0236, 0.6203, 0.3039], ["O", 0.2641, 0.753, 0.5347], ["Nb", 0.5086, 0.0896, 0.3269], ["O", 0.7381, 0.3878, 0.4721], ["Nb", 0.244, 0.683, 0.7322], ["O", 0.2592, 0.3279, 0.4906], ["O", 0.2974, 0.7327, 0.6386], ["O", 0.2517, 0.9331, 0.6025], ["O", 0.5295, 0.4529, 0.4105], ["Al", 0.4847, 0.8374, 0.6459], ["O", 0.7858, 0.1621, 0.4427], ["O", 0.7708, 0.377, 0.7216], ["O", 0.8988, 0.0822, 0.3509], ["Nb", 0.9211, 0.9317, 0.3662], ["O", 0.7779, 0.8802, 0.4181], ["O", 0.7279, 0.3087, 0.8405], ["O", 0.5603, 0.7291, 0.6398], ["Al", 0.1954, 0.5539, 0.4186], ["Nb", 0.3983, 0.2389, 0.7556], ["H", 0.8491, 0.826, 0.2189], ["H", 0.9761, 0.0323, 0.205], ["H", 0.0123, 0.5631, 0.1921], ["H", 0.249, 0.1781, 0.1983], ["H", 0.6404, 0.5445, 0.8876], ["H", 0.4648, 0.9401, 0.875], ["H", 0.649, 0.6788, 0.7927], ["H", 0.3643, 0.7471, 0.9162]]}, "structure_after_r2scan": {"lattice_angstrom": [[10.97, 0.0, 0.0], [-5.485, 9.5, 0.0], [0.0, 0.0, 26.609]], "sites_fractional": [["W", 0.1647, 0.7122, 0.0584], ["S", 0.8305, 0.3786, 0.9991], ["S", 0.8302, 0.3778, 0.117], ["W", 0.3315, 0.0457, 0.0589], ["S", 0.9975, 0.712, 0.9994], ["S", 0.9973, 0.7116, 0.1172], ["W", 0.1639, 0.2123, 0.0582], ["S", 0.8308, 0.8782, 0.9993], ["S", 0.8301, 0.8787, 0.117], ["W", 0.331, 0.5452, 0.0579], ["S", 0.9975, 0.212, 0.9991], ["S", 0.9971, 0.2119, 0.1174], ["W", 0.4975, 0.8789, 0.0586], ["S", 0.164, 0.5454, 0.9991], ["S", 0.1656, 0.5451, 0.1167], ["W", 0.4973, 0.3784, 0.0587], ["S", 0.1644, 0.0452, 0.9997], ["S", 0.1643, 0.0461, 0.1174], ["W", 0.6639, 0.7116, 0.0585], ["S", 0.331, 0.3781, 0.9992], ["S", 0.3305, 0.3788, 0.1174], ["W", 0.8306, 0.0453, 0.0581], ["S", 0.4978, 0.7126, 0.9993], ["S", 0.497, 0.7114, 0.1174], ["W", 0.664, 0.2117, 0.0582], ["S", 0.3313, 0.8804, 0.0], ["S", 0.3308, 0.8783, 0.1179], ["W", 0.8303, 0.5449, 0.0583], ["S", 0.4971, 0.2118, 0.9994], ["S", 0.4983, 0.2123, 0.1178], ["W", 0.9971, 0.8784, 0.0585], ["S", 0.6629, 0.5449, 0.0], ["S", 0.6642, 0.5451, 0.1175], ["W", 0.9975, 0.3787, 0.0582], ["S", 0.6637, 0.0449, 0.9992], ["S", 0.6645, 0.0455, 0.1173], ["Al", 0.4006, 0.2979, 0.2649], ["O", 0.3221, 0.2292, 0.596], ["O", 0.3721, 0.4493, 0.6609], ["O", 0.3139, 0.2896, 0.799], ["Al", 0.5924, 0.1097, 0.8214], ["O", 0.4973, 0.1527, 0.6976], ["Nb", 0.3816, 0.4778, 0.8218], ["O", 0.4838, 0.6269, 0.5368], ["O", 0.2077, 0.416, 0.5696], ["Al", 0.8194, 0.6963, 0.6519], ["O", 0.8501, 0.6231, 0.3997], ["Nb", 0.3359, 0.0819, 0.5689], ["O", 0.5666, 0.2412, 0.377], ["O", 0.4459, 0.9085, 0.3027], ["O", 0.3057, 0.4975, 0.3808], ["Nb", 0.1666, 0.1377, 0.4778], ["O", 0.7937, 0.549, 0.7867], ["O", 0.4479, 0.1265, 0.7979], ["O", 0.0881, 0.0054, 0.5463], ["O", 0.9911, 0.121, 0.4882], ["Al", 0.9081, 0.6631, 0.3364], ["Nb", 0.9042, 0.375, 0.4572], ["O", 0.3224, 0.5257, 0.7484], ["O", 0.522, 0.1204, 0.5699], ["O", 0.9601, 0.8659, 0.6602], ["O", 0.0119, 0.5156, 0.2114], ["O", 0.3603, 0.3763, 0.3153], ["O", 0.0116, 0.3583, 0.2962], ["O", 0.0031, 0.7235, 0.5837], ["Al", 0.2042, 0.0207, 0.3802], ["Al", 0.1245, 0.9999, 0.2665], ["Nb", 0.6611, 0.1572, 0.7012], ["O", 0.8353, 0.2731, 0.6406], ["O", 0.2918, 0.7523, 0.8967], ["O", 0.0458, 0.3655, 0.4085], ["O", 0.2327, 0.1035, 0.7135], ["O", 0.5251, 0.4469, 0.2333], ["O", 0.8406, 0.3853, 0.3786], ["O", 0.3087, 0.5995, 0.4743], ["O", 0.0032, 0.5407, 0.8631], ["O", 0.1929, 0.7952, 0.7038], ["O", 0.2215, 0.6895, 0.7941], ["O", 0.3043, 0.0801, 0.4987], ["Al", 0.7269, 0.4965, 0.7258], ["O", 0.015, 0.855, 0.7656], ["Nb", 0.9353, 0.8233, 0.5463], ["O", 0.9734, 0.3726, 0.5192], ["O", 0.4743, 0.1917, 0.2773], ["Nb", 0.4927, 0.5944, 0.704], ["O", 0.1095, 0.0413, 0.3294], ["Nb", 0.8179, 0.474, 0.8454], ["O", 0.6903, 0.6349, 0.7007], ["O", 0.5352, 0.8581, 0.5738], ["O", 0.4522, 0.7567, 0.7097], ["Al", 0.3585, 0.3691, 0.3845], ["O", 0.717, 0.1606, 0.3213], ["O", 0.8613, 0.5708, 0.6731], ["O", 0.2409, 0.1695, 0.2356], ["O", 0.6553, 0.0805, 0.7618], ["Al", 0.6287, 0.7389, 0.5754], ["Al", 0.0765, 0.5287, 0.2702], ["O", 0.3453, 0.9963, 0.364], ["O", 0.759, 0.6901, 0.5901], ["O", 0.7959, 0.1253, 0.5553], ["O", 0.9749, 0.9497, 0.2302], ["O", 0.029, 0.4998, 0.6101], ["Al", 0.3581, 0.5521, 0.3178], ["Al", 0.0113, 0.7075, 0.4322], ["O", 0.6107, 0.0064, 0.6491], ["Nb", 0.1006, 0.9038, 0.7092], ["O", 0.187, 0.8854, 0.2756], ["Nb", 0.9709, 0.2989, 0.5884], ["O", 0.7755, 0.7126, 0.2258], ["Nb", 0.773, 0.006, 0.4813], ["O", 0.4992, 0.497, 0.8702], ["O", 0.5371, 0.6592, 0.3023], ["O", 0.7769, 0.8687, 0.5332], ["O", 0.9613, 0.7626, 0.4858], ["O", 0.0958, 0.8164, 0.3777], ["O", 0.8548, 0.7931, 0.3251], ["O", 0.7342, 0.5255, 0.8949], ["O", 0.0545, 0.5775, 0.4454], ["O", 0.5515, 0.9888, 0.8671], ["O", 0.275, 0.1962, 0.407], ["Al", 0.6278, 0.0468, 0.5833], ["O", 0.0604, 0.9869, 0.4245], ["Al", 0.4328, 0.7573, 0.5135], ["O", 0.2679, 0.7116, 0.3826], ["Nb", 0.6493, 0.5979, 0.2723], ["Al", 0.2476, 0.3295, 0.6186], ["Nb", 0.6793, 0.4256, 0.3994], ["O", 0.5768, 0.9031, 0.4812], ["O", 0.2425, 0.4954, 0.8533], ["O", 0.7284, 0.5191, 0.3183], ["Al", 0.185, 0.619, 0.856], ["O", 0.0596, 0.2267, 0.6271], ["Nb", 0.1704, 0.7078, 0.5926], ["O", 0.5351, 0.3954, 0.7319], ["Al", 0.9214, 0.4489, 0.6713], ["Al", 0.319, 0.4831, 0.5175], ["O", 0.5534, 0.6305, 0.7814], ["Nb", 0.2502, 0.7995, 0.3261], ["Nb", 0.9039, 0.2693, 0.3499], ["O", 0.2569, 0.6156, 0.2879], ["O", 0.0723, 0.5015, 0.7091], ["O", 0.0352, 0.6292, 0.3111], ["O", 0.2701, 0.7511, 0.5347], ["Nb", 0.5221, 0.0999, 0.3233], ["O", 0.7448, 0.4036, 0.4641], ["Nb", 0.2395, 0.6547, 0.7295], ["O", 0.2825, 0.3301, 0.4855], ["O", 0.3016, 0.7067, 0.6358], ["O", 0.251, 0.9181, 0.6068], ["O", 0.5335, 0.4609, 0.4066], ["Al", 0.4879, 0.8182, 0.6449], ["O", 0.7982, 0.1717, 0.4453], ["O", 0.7718, 0.354, 0.7182], ["O", 0.903, 0.0916, 0.3503], ["Nb", 0.9197, 0.943, 0.3709], ["O", 0.7924, 0.9066, 0.4254], ["O", 0.7219, 0.2819, 0.8384], ["O", 0.5718, 0.7175, 0.6399], ["Al", 0.2054, 0.5558, 0.4188], ["Nb", 0.3936, 0.2156, 0.7535], ["H", 0.8609, 0.8176, 0.2263], ["H", 0.9701, 0.0101, 0.205], ["H", 0.0044, 0.5919, 0.197], ["H", 0.2359, 0.1649, 0.199], ["H", 0.6384, 0.5176, 0.8888], ["H", 0.4573, 0.9122, 0.8738], ["H", 0.6475, 0.6541, 0.7917], ["H", 0.3447, 0.7298, 0.9199]]}, "definitions": "The barrier for holes is the channel's valence edge less the insulator's, and that for electrons is the insulator's conduction edge less the channel's. By our own rule, the glass's valence edge passes over one filled level for every 20 anions, which in oxides usually puts it 0.2 to 0.7 eV under the highest, and with nitrogen can put it further. Its conduction edge passes over up to as many empty levels that are spread over fewer than ten atoms.", "run_times": ["r²SCAN and HSE06 on the channel in our DFT code, 2 runs (3 to 12 atoms): 22 to 28 s each on 16 vCPUs (AMD EPYC, Intel Xeon).", "melt, quench and vibrations of the glass with PET-MAD, 6 runs (108 atoms): 1,263 to 2,820 s each on 4 vCPUs (AMD EPYC, Intel Xeon).", "r²SCAN relaxation of the glass in our DFT code, 6 runs (108 atoms): 169 to 514 s each on 16 vCPUs (AMD EPYC, Intel Xeon).", "levels of the glass in our DFT code, once with HSE06 and twice with dielectric-dependent PBE0, 6 runs (108 atoms): 266 to 486 s each on 16 vCPUs (AMD EPYC, Intel Xeon).", "melt and quench of the film with PET-MAD, 16 runs (132 atoms): 2,175 to 5,385 s each on 4 vCPUs (AMD EPYC).", "relaxation of the sheet on the film with PET-MAD and D3, 16 runs (168 atoms): 297 to 723 s each on 4 vCPUs (AMD EPYC, Intel Xeon).", "r²SCAN+rVV10 relaxation of the stack in our DFT code, 16 runs (168 atoms): 68 to 136 s each on 16 vCPUs (AMD EPYC, Intel Xeon)."]}